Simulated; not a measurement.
{"formula": "La3N2S", "space_group": "P-3m1", "property": "Bader charges", "method": {"name": "r²SCAN, with Bader's analysis of the density", "program": "our DFT code", "known_error": "In our tests on over 100 crystals, our DFT code's and VASP's mean charges of an element differed by 0.01 e in the median, and by about 0.3 e at most, in perchlorates, where our DFT code's match a calculation with all the electrons."}, "notes": ["Sites are numbered by element in the order of the structure's list, and are given only where an element's atoms differ by 0.05 e or more.", "A Bader charge is not an oxidation state: in a salt it's usually smaller, and in an alloy it also counts how the atoms share the space.", "Our own script averages the atoms' charges, and gives any maximum of the density on a bond between two like atoms of a non-metal or metalloid to those atoms.", "Electrons between the atoms, as in an electride, count as an atom's unless the density has a maximum there."], "values": {"mean_charges_e": {"La": 1.7, "N": -1.85, "S": -1.39}, "charges_of_unlike_sites_e": {"La1": 1.65, "La2": 1.72}, "mean_basin_volumes_Å3": {"La": 21.0, "N": 17.3, "S": 27.0}}, "structure": {"cell": {"a": 3.833, "c": 9.785}, "sites": [["La", "1a", 0, 0, 0], ["La", "2d", "1/3", "2/3", 0.2975], ["N", "2d", "1/3", "2/3", 0.8374], ["S", "1b", 0, 0, 0.5]], "relaxed_in": "r²SCAN", "starting_structure": "a calculated one from the Open Quantum Materials Database"}, "ground_state": {"method": "r²SCAN", "program": "our DFT code", "energy_above_hull_meV_per_atom": 0, "magnetic_order": "none"}, "run_times": {"this_property": ["Our DFT code, r²SCAN single point with Bader charges (6 atoms, 845 k-points): 13 s on 4 vCPUs (AMD EPYC)."]}}